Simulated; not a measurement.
{"formula": "MgTaRhIr", "space_group": "I-4m2", "property": "Mössbauer parameters", "of": {"nucleus": "193Ir"}, "method": {"name": "r²SCAN", "program": "dft", "known_error": "These runs use's own PAW data, which differ from the ground state's."}, "notes": ["Spin–orbit coupling is left out, which can move the gradients at and beside Ta and Ir. In our tests it moved some heavy elements' by next to nothing, and Bi's in Bi₂Se₃ by over half."], "structure": {"cell": {"a": 4.239, "c": 6.81}, "sites": [["Mg", "2a", 0, 0, 0], ["Ta", "2b", 0, 0, 0.5], ["Rh", "2c", 0, 0.5, 0.25], ["Ir", "2d", 0, 0.5, 0.75]], "relaxed_in": "r²SCAN", "starting_structure": "a calculated one from the Open Quantum Materials Database"}, "values": {"sites": {"Ir": {"isomer_shift_mm_per_s": 1.07, "quadrupole_splitting_mm_per_s": 0.72, "Vzz_1e21_V_per_m2": 4.64, "asymmetry": 0, "Vzz_axis": "along c"}}}, "ground_state": {"method": "r²SCAN", "program": "dft", "energy_above_hull_meV_per_atom": 3, "magnetic_order": "none"}, "notes_on_the_results": {"notes": ["The parameters are for atoms at rest. Velocities are for the γ ray of 73 keV. The splitting has the sign of eQVzz, for the ground level's tabulated quadrupole moment Q of +751 mb (Stone, IAEA, INDC(NDS)-0833, 2021).", "By Löwdin's projections in the DFT code, Ir's d orbitals hold 8.15 electrons, and dxy + dx²−y² − (dxz + dyz)/2 − dz² is −0.07, with z along the axis of Vzz. These counts move charge from anions to cations, so they compare only between sites with like neighbours, and to about 0.03 electron. A positive imbalance makes Vzz more positive, but uneven p orbitals, which aren't counted, often outweigh it.", "The isomer shift is against Ir metal, from the density at the nucleus by a straight line that is fitted to the measured shifts of 7 sites. So few sites make the known error itself unsure, and five of them are complex ions, which we calculated in salts of our own choice."]}, "run_times": {"this_property": ["r²SCAN single point with electric field gradients (4 atoms, 26×26×26 k-mesh): 4.4 min on 4 vCPUs (Intel Xeon).", "r²SCAN single point with electric field gradients on a coarser k-mesh as a check (4 atoms, 19×19×19 k-mesh): 88 s on 4 vCPUs (Intel Xeon).", "r²SCAN single point (4 atoms, 3,456 k-points): 19 s on 4 vCPUs (AMD EPYC).", "Together these used 25 vCPU-minutes."]}}